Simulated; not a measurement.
{"formula": "FeO", "space_group": "P2_1/m", "property": "sound speeds, the Debye temperature, and rough estimates of the thermal conductivity", "method": {"name": "Christoffel's equation for sound, starting from the crystal as relaxed in vdW-DF2", "program": "VASP 6.6.1", "in_general": "The elastic constants, from strained cells in the ground state's own method, give the speeds and the Debye temperature. Cahill's model gives the conductivity of a glass, and Slack's formula a rough one for the crystal, with no scattering calculated and the anharmonicity guessed from Poisson's ratio. In our test on 51 measured crystals, with r²SCAN's elastic constants, Slack's was typically off by a factor of 2.6, either way. The ground state's own program gives the stresses. Our own scripts fit the elastic constants to them, and apply the published formulas.", "caveats": ["The ground state's runs didn't search the filling of the open d or f shell, so a state of lower energy, perhaps with a gap, may have been missed.", "Real wüstite lacks some of its Fe. This is ideal FeO, starting from the slightly rhombohedral cell that was measured at 10 K."]}, "structure": {"cell": {"a": 3.059, "b": 3.059, "c": 4.514, "beta": 90.25}, "sites": [["Fe", "2e", 0.248, 0.25, 0.2251], ["O", "2e", 0.2514, 0.25, 0.7339]], "relaxed_in": "vdW-DF2", "starting_structure": "a measured one from the Crystallography Open Database"}, "values": {"longitudinal_sound_speed_of_a_polycrystal_in_km/s": null, "shear_sound_speed_of_a_polycrystal_in_km/s": null, "Debye_mean_of_the_sound_speeds_in_km/s": null, "highest_sound_speed_in_any_direction_in_km/s": null, "lowest_sound_speed_in_any_direction_in_km/s": null, "acoustic_impedance_of_a_polycrystal_in_MRayl": null, "Debye_temperature_from_the_elastic_constants_in_K": null, "least_lattice_thermal_conductivity_at_300_K_by_Cahill's_model_in_W/(m_K)": null, "lattice_thermal_conductivity_at_300_K_by_Slack's_formula_in_W/(m_K)": null}, "notes_on_the_results": {"notes": ["Sound, from the elastic constants by VASP's vdW-DF2: not settled, since a strained cell's calculation failed."]}, "run_times": {"this_calculation": ["The learned potential PET-OMat, finite-difference Hessian to precondition DFT's relaxation, 5 runs (8 atoms): 11 s each on 4 vCPUs (AMD EPYC), summing to 55 s.", "VASP, vdW-DF2 relaxation in a fixed cell for the elastic constants, 4 runs (8 atoms, 3,872 k-points, spin-polarised, 5 steps): 3.5 to 5.9 h each on 16 vCPUs, summing to 18 h.", "VASP, vdW-DF2 relaxation in a fixed cell for the elastic constants, unfinished (8 atoms, 3,872 k-points, spin-polarised): 6.0 h on 16 vCPUs (AMD EPYC).", "Together these used 384 vCPU-hours."]}}